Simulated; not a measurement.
{"formula": "Hf3Ir7Si4", "space_group": "C2/m", "property": "electric field gradients and quadrupole couplings", "method": {"name": "r²SCAN", "program": "dft", "known_error": "These runs use's own PAW data, which differ from the ground state's."}, "notes": ["The gradients are for atoms at rest. Vzz is the tensor's principal value of largest size. A coupling is the size of eQVzz/h, for the isotope's tabulated quadrupole moment Q (Stone, IAEA, INDC(NDS)-0833, 2021). A site's number counts its element's sites in the structure's order.", "Spin–orbit coupling is left out, which can move the gradients at and beside Hf and Ir. In our tests it moved some heavy elements' by next to nothing, and Bi's in Bi₂Se₃ by over half."], "structure": {"cell": {"a": 14.631, "b": 3.904, "c": 8.933, "beta": 123.55}, "sites": [["Hf", "2a", 0, 0, 0], ["Hf", "4i", 0.3281, 0, 0.3338], ["Ir", "2c", 0, 0, 0.5], ["Ir", "4i", 0.1645, 0, 0.4287], ["Ir", "4i", 0.3048, 0, 0.957], ["Ir", "4i", 0.4932, 0, 0.7222], ["Si", "4i", 0.1132, 0, 0.8346], ["Si", "4i", 0.3324, 0, 0.7273]], "relaxed_in": "r²SCAN", "starting_structure": "a guess, made by putting other elements into another crystal's structure, and relaxing or resizing it with learned potentials"}, "values": {"sites": {"Hf1": {"Vzz_1e21_V_per_m2": -20.3, "asymmetry": 0.11, "isotope": "177Hf", "quadrupole_coupling_size_MHz": 1655, "highest_NQR_line_MHz": 354}, "Hf2": {"Vzz_1e21_V_per_m2": -2.08, "asymmetry": 0.56, "isotope": "177Hf", "quadrupole_coupling_size_MHz": 170, "highest_NQR_line_MHz": 35.2}, "Ir1": {"Vzz_1e21_V_per_m2": -12.9, "asymmetry": 0.65, "Vzz_axis": "towards a neighbouring Si", "isotope": "191Ir", "quadrupole_coupling_size_MHz": 255, "highest_NQR_line_MHz": 136}, "Ir2": {"Vzz_1e21_V_per_m2": 3.48, "asymmetry": 0.78, "Vzz_axis": "at 82° to its shortest bond (to Si)", "isotope": "191Ir", "quadrupole_coupling_size_MHz": 68.7, "highest_NQR_line_MHz": 37.7}, "Ir3": {"Vzz_1e21_V_per_m2": -15.1, "asymmetry": 0.76, "Vzz_axis": "at 64° to its shortest bond (to Si)", "isotope": "191Ir", "quadrupole_coupling_size_MHz": 299, "highest_NQR_line_MHz": 163}, "Ir4": {"Vzz_1e21_V_per_m2": -14.5, "asymmetry": 0.29, "Vzz_axis": "at 62° to its shortest bond (to Si)", "isotope": "191Ir", "quadrupole_coupling_size_MHz": 287, "highest_NQR_line_MHz": 145}, "Si1": {"Vzz_1e21_V_per_m2": 1.87, "asymmetry": 0.1}, "Si2": {"Vzz_1e21_V_per_m2": -2.99, "asymmetry": 0.02}}}, "ground_state": {"method": "r²SCAN", "program": "dft", "energy_above_hull_meV_per_atom": 0, "magnetic_order": "none"}, "notes_on_the_results": {"notes": ["By Löwdin's projections in the DFT code, Ir1's d orbitals hold 7.99 electrons, and dxy + dx²−y² − (dxz + dyz)/2 − dz² is −0.02, with z along the axis of Vzz; Ir3's d orbitals hold 8.11 electrons, and dxy + dx²−y² − (dxz + dyz)/2 − dz² is +0.05, with z along the axis of Vzz; Ir4's d orbitals hold 8.01 electrons, and dxy + dx²−y² − (dxz + dyz)/2 − dz² is −0.10, with z along the axis of Vzz. These counts move charge from anions to cations, so they compare only between sites with like neighbours, and to about 0.03 electron. A positive imbalance makes Vzz more positive, but uneven p orbitals, which aren't counted, often outweigh it.", "The gradient at Ir1, Ir2, Ir3 and Ir4 is less sure than the known error says.", "At Hf1, Hf2, Si1 and Si2, a coarser mesh of k-points may change the gradient by up to a quarter, or by 0.04 × 10²¹ V/m² where it is small."]}, "run_times": {"this_property": ["r²SCAN single point with electric field gradients (14 atoms, 960 k-points): 42 s on 16 vCPUs (Intel Xeon).", "r²SCAN single point with electric field gradients on a coarser k-mesh as a check (14 atoms, 432 k-points): 1.9 min on 4 vCPUs (Intel Xeon).", "r²SCAN single point (14 atoms, 432 k-points): 30 s on 16 vCPUs (AMD EPYC).", "Together these used 27 vCPU-minutes."]}}